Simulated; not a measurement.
{"formula": "BaFe2Se3", "space_group": "Pmc2_1", "property": "effective masses", "method": {"name": "r²SCAN+rVV10 without spin–orbit coupling or phonons, as the bare bands' conductivity masses, averaged over each edge's carriers at 300 K", "program": "The DFT code and BoltzTraP2 26.3.1", "known_error": "We have no test on magnets or on bands as narrow as its electrons' and holes', whose masses depend strongly on the functional, and whose real carriers often hop as small polarons."}, "notes": ["A carrier's mass is the harmonic mean over directions.", "The distance to the next band is the least at one k-point, among the states within 0.1 eV of the edge.", "The moments are held in their order, which a real crystal may have lost at 300 K. Another order, even of nearly the same energy, can halve or double a heavy mass.", "The remaining notes are on the crystal's structure and ground state.", "Without a U, the gap in r²SCAN+rVV10 of a compound with moments on an open d shell can be several times too narrow.", "r²SCAN+rVV10 can choose the wrong magnetic order, or give one to a crystal that really has none."], "caution": "Some of these results are doubtful; see the notes after them.", "structure": {"cell": {"a": 5.374, "b": 9.146, "c": 12.08}, "sites": [["Ba", "2a", 0, 0.2239, 0], ["Ba", "2b", 0.5, 0.2711, 0.3681], ["Fe", "4c", 0.2638, 0.1114, 0.6797], ["Fe", "4c", 0.2647, 0.3971, 0.6956], ["Se", "2a", 0, 0.0608, 0.2775], ["Se", "2a", 0, 0.2676, 0.5656], ["Se", "2a", 0, 0.4838, 0.3292], ["Se", "2b", 0.5, 0.0115, 0.0403], ["Se", "2b", 0.5, 0.2396, 0.8267], ["Se", "2b", 0.5, 0.4248, 0.093]], "relaxed_in": "r²SCAN+rVV10", "starting_structure": "a measured one from the Crystallography Open Database"}, "values": {"electron_mass_mₑ": 25, "electron_masses_by_direction_mₑ": {"along c": 15, "along a": 29, "along b": 44}, "electron_density_of_states_mass_mₑ": 15, "effective_density_of_conduction_states_at_300_K_per_cm3": 1.5e+21, "distance_to_the_next_conduction_band_of_its_spin_eV": 0.0, "hole_mass_mₑ": 5.8, "hole_masses_by_direction_mₑ": {"along a": 4.7, "along c": 6.3, "along b": 7.0}, "hole_density_of_states_mass_mₑ": 6.9, "effective_density_of_valence_states_at_300_K_per_cm3": 4.6e+20, "distance_to_the_next_valence_band_of_its_spin_eV": 0.0}, "ground_state": {"method": "r²SCAN+rVV10", "program": "dft", "energy_above_hull_meV_per_atom": 0, "magnetic_order": "antiferromagnetic"}, "notes_on_the_results": {"notes": ["The gap of these bands, 1.03 eV, is well under HSE06's, 2.02, but HSE06 can overstate the gaps of such compounds, so either may be the nearer.", "The magnetic cell is twice as large as the crystal's primitive cell. That folds the bands, so the next band can be the same one, brought from another wavevector.", "A check of the slopes at some points suggests that the interpolation makes the electrons about 13% too heavy.", "A check of the slopes at some points suggests that the interpolation makes the holes about 8% too heavy.", "The remaining notes are on the crystal's structure and ground state.", "The crystal's relaxation began in space group Pnma with 24 atoms in the primitive cell, and didn't keep that symmetry."]}, "run_times": {"this_property": ["r²SCAN+rVV10 single point with band energies, 9 runs (48 atoms, 36 k-points, spin-polarised): from 1.7 min (bands at 2 k-points) to 20 min (bands at 160 k-points) on 16 vCPUs (AMD EPYC), summing to 87 min.", "BoltzTraP2, band interpolation and Boltzmann transport (48 atoms, 42 bands, 197 irreducible k-points): 18 s on 4 vCPUs (Intel Xeon).", "Together these used 23 vCPU-hours."]}}